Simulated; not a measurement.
{"formula": "ZnS", "space_group": "P3m1", "property": "point defect", "of": {"defect": "Al on Zn's site", "site": ["Zn", "1b", "1/3", "2/3", 0.3755]}, "method": {"name": "HSE06 supercell at one k-point, with the atoms held where r²SCAN left them after a search in PBEsol, and corrected for its size", "program": "VASP 6.6.1, with our DFT code for the band gap and the permittivities, and pydefect 0.10.1 for the correction"}, "notes": ["Only the nearest neighbours are listed, so longer bonds may be left out.", "The remaining notes are on the crystal's structure and ground state.", "The gap in r²SCAN is typically 20 to 30% too narrow, by our tests."], "caution": "Some of these results are doubtful; see the notes after them.", "values": {"host_band_gap_eV": 3.38, "stable_charges": [1, 0], "transition_levels": [{"charges": "+1/0", "above_valence_band_eV": 3.35, "below_conduction_band_eV": 0.04, "kind": "shallow donor"}]}, "measured": ["Measured on ZnS (phase not stated): defect level below the conduction band 0.1 eV (for Al, donor, approximate).", "Measured on ZnS (phase not stated): defect level below the conduction band 100 meV (for Al, donor).", "Measured on ZnS (phase not stated): defect level below the conduction band 0.1 eV (for Al, donor, Al on Zn site).", "Measured on ZnS (phase not stated): defect level below the conduction band 180 meV (for Al, donor).", "Measured on ZnS (phase not stated): defect level below the conduction band 74 meV (for Al, donor, cation site).", "Measured on ZnS (phase not stated): defect level below the conduction band 0.18 eV (for Al, donor)."], "structure": {"cell": {"a": 3.81, "c": 24.91}, "sites": [["Zn", "1a", 0, 0, 0], ["Zn", "1a", 0, 0, 0.2504], ["Zn", "1a", 0, 0, 0.6253], ["Zn", "1b", "1/3", "2/3", 0.1251], ["Zn", "1b", "1/3", "2/3", 0.3755], ["Zn", "1b", "1/3", "2/3", 0.7502], ["Zn", "1c", "2/3", "1/3", 0.5004], ["Zn", "1c", "2/3", "1/3", 0.8751], ["S", "1a", 0, 0, 0.0937], ["S", "1a", 0, 0, 0.3442], ["S", "1a", 0, 0, 0.719], ["S", "1b", "1/3", "2/3", 0.2189], ["S", "1b", "1/3", "2/3", 0.4691], ["S", "1b", "1/3", "2/3", 0.8439], ["S", "1c", "2/3", "1/3", 0.594], ["S", "1c", "2/3", "1/3", 0.9688]], "relaxed_in": "r²SCAN", "starting_structure": "a calculated one from the Materials Project"}, "ground_state": {"method": "r²SCAN", "program": "our DFT code", "energy_above_hull_meV_per_atom": 0, "magnetic_order": "none"}, "notes_on_the_results": {"notes": ["Charges from +1 to −1 were calculated, in a supercell of 112 atoms whose images lie 10.1 Å apart. There, at one mean-value k-point, away from Γ, VASP relaxed 14 defect structures with PBEsol, and then, with r²SCAN, the best at each charge that the defect held. A relaxation stops, often at its first step in the second functional, once it is predicted to gain under 4 meV more in the first or 8 meV in the second, and that gain is counted. One that runs out of steps may have up to 50 meV left. The size correction (after Kumagai and Oba) uses a static permittivity of 8.5 to 8.6 by axis. Of three sites it is on the one that is lowest at a charge of +1, by 0.02 and 0.03 eV in PBEsol. Its other charges were started only there, and on another site its levels may differ. Of the eight sites that Zn has, only three were calculated.", "VASP then ran HSE06 on three of the defect's structures and on the perfect cell, with the atoms held. Those are the states that were stable in r²SCAN or might become so, and the hybrid hasn't tested any other charge. The valence-band top is the perfect cell's highest level, moved by r²SCAN's step from its k-point to the true top, and the gap of 3.4 eV is HSE06's by our DFT code.", "As the Fermi level rises through the gap, the defect's charge goes from +1 to 0. (+1/0) is shallow: no deeper state of its electron was found, and a hydrogen-like model with a calculated band mass of 0.2 free-electron masses binds it by roughly 0.039 eV. No negative state was found to be stable in the gap (though the crossing (+1/−1) lies only 0.31 eV inside the conduction band).", "Counting from the valence-band top, the study from r²SCAN's energies, in the same gap, has (+1/0) shallow, about 0.039 eV from the conduction-band bottom by a hydrogen-like model.", "At a charge of +1, it has 4 S at 2.27 Å, where Zn had 4 S at 2.33 Å.", "A shallow level's depth isn't the hybrid's own, since the model takes its mass and permittivity from the study in r²SCAN. HSE06 often makes so wide a gap too narrow, by a few tenths of an eV or, in the widest, by over 2 eV, so levels may lie further from one edge or both than is given, and one just inside the true gap may be missed.", "Another form of this crystal is 1 meV per atom lower, so this one may be unstable to a distortion that this supercell can't hold."], "on_the_method": {"known_error": "Twenty donors' levels were 0.13 eV from measured ones on average, but the eight deeper than 0.1 eV were 0.3 off and the worst 1.2."}}, "run_times": {"this_property": ["Our DFT code, r²SCAN single point (16 atoms, 36 k-points): 10 s on 4 vCPUs (AMD EPYC).", "Our DFT code, HSE06 single point (16 atoms, 36 k-points): 42 s on 16 vCPUs (AMD EPYC).", "Our DFT code, r²SCAN single point with band energies (16 atoms, 144 k-points, bands at 4 k-points): 22 s on 4 vCPUs (AMD EPYC).", "Our DFT code, r²SCAN DFPT Γ-point phonons, permittivity and Born charges with their ground state (16 atoms, 98 k-points, further k-points of its own for the field's response): 89 s on 16 vCPUs (AMD EPYC).", "pydefect, finite-size charge corrections, 19 runs: 2 to 7 s each on 4 vCPUs, summing to 55 s.", "Its runs, timed or not, include those on the perfect crystal, and the semilocal search for the defect's structures."]}}